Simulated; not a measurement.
{"formula": "CaLaZnSn", "space_group": "F-43m", "property": "Bader charges", "method": {"name": "r²SCAN, with Bader's analysis of the density", "program": "our DFT code", "known_error": "In our tests on over 100 crystals, our DFT code's and VASP's mean charges of an element differed by 0.01 e in the median, and by about 0.3 e at most, in perchlorates, where our DFT code's match a calculation with all the electrons."}, "notes": ["A Bader charge is not an oxidation state: in a salt it's usually smaller, and in an alloy it also counts how the atoms share the space.", "Our own script averages the atoms' charges, and gives any maximum of the density on a bond between two like atoms of a non-metal or metalloid to those atoms.", "Electrons between the atoms, as in an electride, count as an atom's unless the density has a maximum there.", "The values leave out spin–orbit coupling."], "values": {"mean_charges_e": {"Ca": 1.33, "La": 1.26, "Zn": -0.88, "Sn": -1.71}, "mean_basin_volumes_Å3": {"Ca": 15.3, "La": 25.7, "Zn": 29.1, "Sn": 41.1}}, "structure": {"cell": {"a": 7.634}, "sites": [["Ca", "4a", 0, 0, 0], ["La", "4b", 0.5, 0.5, 0.5], ["Zn", "4c", 0.25, 0.25, 0.25], ["Sn", "4d", 0.75, 0.75, 0.75]], "relaxed_in": "r²SCAN", "starting_structure": "a calculated one from the Alexandria database"}, "ground_state": {"method": "r²SCAN", "program": "our DFT code", "energy_above_hull_meV_per_atom": 117, "magnetic_order": "none"}, "run_times": {"this_property": ["Our DFT code, r²SCAN single point with Bader charges (4 atoms, 2,000 k-points): 15 s on 4 vCPUs (Intel Xeon)."]}}